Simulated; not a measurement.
{"formula": "Cs2Na(CO3)2", "space_group": "R-3m", "property": "orbital make-up of the electronic states", "method": {"name": "r²SCAN, with Löwdin's projections of the states", "program": "our DFT code", "known_error": "In our tests on 61 crystals, our DFT code and VASP agreed within 0.05 eV on a centre and 1 point on a share nine times in ten, but another choice of orbitals often changes a share by 10 to 60% of itself, and typically moves a centre by 0.1 eV, or by 0.3 for an early metal's d and 0.7 for a metal's p."}, "notes": ["Our DFT code projects the states on free atoms' orbitals, made orthogonal by Löwdin's method, and our own script averages over energy, so counts and shares are approximate.", "A shell's centre is the mean energy of the middle 80% of its filled states, over all its element's atoms, and its marks are the means around their 10% and 90% points. Its count includes its share of the bonds, so a formally empty shell has one too.", "What a shell has below the lowest energy that is counted, as in the 2s bands of N, O and F, is left out, so its count can be short.", "Energies are from the Fermi level, and states are counted down to −12 eV, or −17 for Cs 5p. A shell may have gaps between its marks, so its centre is a mean and needn't be a level. Weight in a distant band can pull a mark far out, and the centre too.", "Densities of states are of both spins, and are converged to about 5%, except beside narrow peaks and in dips. Those at the Fermi level are averaged over about 0.1 eV, so beside a steep edge they take in its tail.", "The empty d shell of Cs isn't projected on, though those of Ca, Sr and Ba are. So the other atoms' figures take in part of that weight, and can read up to about a fifth higher than they would beside one of those three.", "The rest of the states lies in shells that aren't named, such as most elements' outer s, or in no orbital, as between the atoms. Most metals' empty p shells aren't projected on, so their neighbours' counts and shares take in part of that weight.", "These states are calculated without spin–orbit coupling, which would split Cs 5p.", "The remaining notes are on the crystal's structure and ground state.", "r²SCAN can give a metal moments that are too large, or that the real one lacks, and can choose the wrong order."], "caution": "The crystal's structure or ground state is in some doubt; see the notes after the results.", "values": {"filled_shells": {"Cs 5p": {"electrons_per_atom": 5.9, "centre_eV": -6.8, "lower_mark_eV": -7.6, "upper_mark_eV": -5.6}, "C 2p": {"electrons_per_atom": 1.4, "centre_eV": -5.91, "lower_mark_eV": -7.0, "upper_mark_eV": -5.4}, "O 2p": {"electrons_per_atom": 4.8, "centre_eV": -3.18, "lower_mark_eV": -7.1, "upper_mark_eV": -1.0}}, "states_at_the_fermi_level_per_eV_per_atom": 0.74, "mean_states_per_eV_per_atom_in_ranges_from_the_fermi_level": {"−1.5 to 0 eV": 0.39, "−0.3 to 0 eV": 0.3, "0 to 0.3 eV": 0.3, "0 to 1.5 eV": 0.061}, "shares_at_the_fermi_level_percent": {"O 2p": 98, "the rest": 2}, "states_at_the_fermi_level_per_eV_per_atom_of_its_element": {"C 2p": 0.001, "O 2p": 1.32}}, "structure": {"cell": {"a": 5.857, "c": 18.214}, "sites": [["Cs", "6c", 0, 0, 0.218], ["Na", "3a", 0, 0, 0], ["C", "6c", 0, 0, 0.4042], ["O", "18h", 0.1263, 0.8737, 0.5959]], "relaxed_in": "r²SCAN", "starting_structure": "a calculated one from the Alexandria database"}, "ground_state": {"method": "r²SCAN", "program": "our DFT code", "energy_above_hull_meV_per_atom": 30, "magnetic_order": "ferromagnetic", "kind_of_order_is_decided_in_this_method": false}, "notes_on_the_results": {"notes": ["Within 1.5 eV of the Fermi level the density of states, per eV and atom and averaged over about 0.1 eV, is highest (1.64) at the lower end of that range. Within 1.5 eV of the Fermi level it is lowest (0.000) at the upper end of that range.", "The remaining notes are on the crystal's structure and ground state.", "The magnetic order is undecided, since a rougher run with opposed spins, which are slight within the atomic spheres, ended near or below parallel spins and wasn't followed up.", "The ground state's Fermi level lies less than 0.1 eV above a gap of about 0.5 eV, with 1 electron between them for every 11 atoms, and about 0.2 eV below a gap of about 5.2 eV, with 1 hole between them for every 11 atoms. The crystal's carriers and moments are those of holes in its anions' p bands. A functional without exact exchange spreads such holes too far, and so can a hybrid on the same symmetric structure. A real crystal would probably trap them, on single anions or in bonds between two, and not be a magnetic metal."]}, "run_times": {"this_property": ["Our DFT code, r²SCAN single point with density of states (11 atoms, 7×7×7 k-mesh, 14×14×14 k-mesh for the density of states, spin-polarised): 53 s on 16 vCPUs (Intel Xeon)."]}}